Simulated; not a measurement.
{"formula": "SrRh2Ga2", "space_group": "Fddd", "property": "surface energy and work function", "of": {"face": "(0 0 1)", "termination": "Rh, with SrGa2 at 1.78 Å beneath it as cut"}, "method": {"name": "r²SCAN on a slab", "program": "dft", "known_error": "In our r²SCAN tests, work functions were 0.2 eV too low on average and up to 0.7 (37 faces of 16 crystals), and five elements' mean surface energies within 21% of measurement; compounds' are untested."}, "notes": ["The surface stress is rough: in our test on one face of a metal, it went from 0.8 to 1.9 N/m with the mesh and the thickness.", "The cut isn't flat, but goes round some atoms.", "The slab is bare and stoichiometric. A learned potential (PET-OMat) chose its cut and starting positions, from which r²SCAN relaxed it. A reconstruction may have been missed, and no other thickness was tried."], "caution": "The crystal's structure or ground state is in some doubt; see the notes after the results.", "structure": {"origin_choice": 2, "cell": {"a": 5.785, "b": 10.507, "c": 13.393}, "sites": [["Sr", "8a", 0.125, 0.125, 0.125], ["Rh", "16g", 0.125, 0.125, 0.5082], ["Ga", "16f", 0.125, 0.4448, 0.125]], "relaxed_in": "r²SCAN", "starting_structure": "a calculated one from the Materials Project", "slab": {"atoms": 20, "thickness_A": 13.4, "surface_cell": {"a": 5.79, "b": 6.0, "gamma": 61.2}}}, "values": {"surface_energy_J_per_m2": 1.67, "work_function_eV": 3.35, "tensile_surface_stress_averaged_over_directions_N_per_m": 0.6, "outer_atoms_move_out_from_slab_middle_A": {"Rh": -0.16}}, "ground_state": {"method": "r²SCAN", "program": "dft", "energy_above_hull_meV_per_atom": 0, "magnetic_order": "none"}, "notes_on_the_results": {"notes": ["The cut breaks 13.2 Rh–Ga (2.46 Å), 13.2 Rh–Rh (3.01 to 3.13 Å), 13.2 Sr–Ga (3.72 Å) and 13.2 Sr–Rh (3.29 Å) bonds per nm², for the two new faces together.", "The remaining notes are on the crystal's structure and ground state.", "The ground state's bands, in r²SCAN, touch or overlap only slightly, and that functional can close a real gap."]}, "run_times": {"this_property": ["The learned potential PET-OMat, first guess at the structure, which DFT may not use (10 atoms): 10 s on 4 vCPUs (AMD EPYC).", "The learned potential PET-OMat, screening and relaxations of candidate slabs, 3 runs (at most 128 atoms): from 36 s (1 face) to 4.1 min (14 faces) on 16 vCPUs, summing to 5.5 min.", "r²SCAN relaxation in a fixed cell, 3 runs (cell with vacuum): from 40 s (20 atoms, 49 k-points, 4 steps) to 68 s (30 atoms, 35 k-points, 5 steps) on 16 vCPUs (AMD EPYC), summing to 2.5 min.", "r²SCAN single point, 5 runs: from 15 s (10 atoms, 10×10×10 k-mesh) to 82 s (30 atoms, 80 k-points, cell with vacuum) on 16 vCPUs (AMD EPYC), summing to 4.5 min.", "r²SCAN single point (10 atoms, 1,120 k-points): 5.2 min on 4 vCPUs (Intel Xeon Platinum 8175M).", "Together these used 3.7 vCPU-hours.", "These runs were for 3 cuts of its faces together."]}}